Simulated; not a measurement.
{"formula": "Ag2CdZn3Ga2S8", "space_group": "P1", "property": "large polarons", "method": {"name": "r²SCAN, by Fröhlich's model and Feynman's solution of it, from the band masses, the Born charges and the vibrations at Γ", "program": "dft", "known_error": "In our tests on six simple semiconductors and halides, the electrons' coupling lay within 20% of the value that follows from measurements in five (listed by Devreese, arXiv:cond-mat/0004497) and was half of it in CuCl (whose measured phonon we took from memory), and holes, edges of d or f bands and compounds of Pb, Bi or Po weren't tested."}, "notes": ["Masses are in electron masses, at the polar phonons' energy from each band edge, and α is the Fröhlich coupling. The model leaves out short-range forces, which can trap a carrier whatever its α.", "The remaining notes are on the crystal's structure and ground state.", "r²SCAN puts Cu's and Ag's filled d levels too high, so such a compound's gap is typically 0.6 to 1.1 eV too narrow, and can close."], "values": {"electron_frohlich_coupling": 0.496, "electron_polaron_binding_meV": 19, "electron_polaron_mass_m_e": 0.21, "hole_frohlich_coupling": 1.18, "hole_polaron_binding_meV": 46, "hole_polaron_mass_m_e": 1.5, "mean_longitudinal_polar_phonon_meV": 38}, "structure": {"cell": {"a": 6.421, "b": 6.683, "c": 7.917, "alpha": 90.15, "beta": 90.03, "gamma": 89.86}, "sites": [["Ag", "1a", 0, 0, 0], ["Ag", "1a", 0.4882, 0.3203, 0.515], ["Cd", "1a", 0.9903, 0.4999, 0.2605], ["Zn", "1a", 0.4889, 0.8412, 0.2557], ["Zn", "1a", 0.4868, 0.833, 0.7584], ["Zn", "1a", 0.9888, 0.4995, 0.7581], ["Ga", "1a", 0.4896, 0.3445, 1.0032], ["Ga", "1a", 0.985, 0.9879, 0.5137], ["S", "1a", 0.3424, 0.9647, 0.5087], ["S", "1a", 0.3532, 0.5067, 0.775], ["S", "1a", 0.3851, 0.5047, 0.2431], ["S", "1a", 0.3915, 0.0129, 0.0058], ["S", "1a", 0.8438, 0.3524, 0.9934], ["S", "1a", 0.8523, 0.8547, 0.2726], ["S", "1a", 0.8528, 0.823, 0.7412], ["S", "1a", 0.8839, 0.3138, 0.5241]], "relaxed_in": "r²SCAN", "starting_structure": "a calculated one from the Materials Project"}, "ground_state": {"method": "r²SCAN", "program": "dft", "energy_above_hull_meV_per_atom": 8, "magnetic_order": "none"}, "notes_on_the_results": {"notes": ["ε∞ is 5.74 and ε₀ is 8.76, and 1/ε∞ − 1/ε₀, as a mean over directions, is 0.0601. The longitudinal polar modes that screen most lie between 30 and 47 meV.", "Electrons, at Γ: the conductivity mass is 0.19, and α uses ⟨√m⟩² = 0.19. Summed over the polar modes, α is 0.50, and with a mean phonon of 38 meV the length √(ħ/2mω) is 23.0 Å. The polaron is bound by 19.1 meV, and its mass is 0.21.", "Holes, at Γ: the conductivity mass is 1.1, and α uses ⟨√m⟩² = 1.1. Summed over the polar modes, α is 1.18, and with a mean phonon of 38 meV the length √(ħ/2mω) is 9.7 Å. The polaron is bound by 45.8 meV, and its mass is 1.5. With the band's anisotropy, the coupling adds to the polaron's mass, to first order, as α = 1.48 would in a round band. By direction and band, the masses run from about 0.27 to 2.2 or more, so one mass stands for them only roughly.", "Each band within 0.12 eV of an edge is calculated out to 0.4 Å⁻¹ from it, and interpolated smoothly between the calculated directions. The conductivity mass is from the carriers' mean squared speed in those bands, by Boltzmann's weights. Their kT is set to two fifths of the phonons' energy, so that a parabolic band's current would be carried at that energy.", "For the coupling and the range of masses, a band is taken as a parabola in each direction, which understates α and the polaron's mass where it flattens further out. Where it doesn't reach the phonons' energy, the parabola is fitted where it comes nearest to that, and is rough. In the coupling, a split-off band counts by its Boltzmann factor at 300 K, or is left out if it's over 0.04 eV away and flat in some direction. A polaron's mass is the conductivity mass times the factor that Feynman's whole solution gives for the ellipsoid that best fits its band."]}, "run_times": {"this_property": ["r²SCAN DFPT Γ-point phonons, permittivity and Born charges with their ground state (16 atoms, 48 k-points, further k-points of its own for the field's response): 3.4 min on 16 vCPUs (AMD EPYC).", "r²SCAN single point with band energies (16 atoms, 36 k-points, bands at 189 k-points): 30 s on 16 vCPUs (AMD EPYC).", "Together these used 63 vCPU-minutes."]}}